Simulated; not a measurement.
{"formula": "AgFe2GaTe4", "space_group": "I-42m", "property": "lattice thermal conductivity", "of": {"temperature_K": 600}, "method": {"name": "the phonons' Boltzmann equation with three-phonon, four-phonon and isotope scattering but none by spins, and wave-like tunnelling between branches, on forces from r²SCAN+rVV10", "program": "The DFT code, phono3py 4.13 and FourPhonon 1.3, with our own scripts for the force constants", "known_error": "In our tests near 300 K, some in PBEsol, crystals that were too anharmonic for this method or had imaginary modes came out at 0.3 to 4 times the measured value."}, "notes": ["The crystal is taken as perfectly ordered, and any mixing of its elements on one kind of site, as in a solid solution, would usually lower the conductivity, and greatly if their masses differ widely.", "Wavevectors q are in the reciprocal axes of the conventional cell.", "The values leave out spin–orbit coupling.", "The remaining notes are on the crystal's structure and ground state.", "r²SCAN's large moments can open a gap in a chalcogenide or pnictide of Fe, Co or Ni that is really a metal, as FeSe is, though a real gap may also be over twice as wide.", "r²SCAN+rVV10 can choose the wrong magnetic order, or give one to a crystal that really has none."], "caution": "Some of these results are doubtful; see the notes after them.", "structure": {"cell": {"a": 6.135, "c": 12.218}, "sites": [["Ag", "2a", 0, 0, 0], ["Fe", "4d", 0, 0.5, 0.25], ["Ga", "2b", 0, 0, 0.5], ["Te", "8i", 0.2411, 0.2411, 0.3698]], "relaxed_in": "r²SCAN+rVV10", "starting_structure": "a calculated one from the Materials Project"}, "values": {"conductivity_W_per_m_K": null}, "ground_state": {"method": "r²SCAN+rVV10", "program": "dft", "energy_above_hull_meV_per_atom": 83, "magnetic_order": "antiferromagnetic"}, "notes_on_the_results": {"notes": ["The conductivity isn't settled, since in displacements as large as thermal motion's at 600 K the cubic forces are 32.7% of the harmonic ones, and we trust force constants of the lattice at rest only up to 30%. Its phonons' widths are on average 3.6% of their frequencies. The fitted force constants give no imaginary phonon.", "The solution itself came to 1.54 W/(m K), as a mean over directions. That and the figures below may be far off, and count as no values. In our tests, crystals that were too anharmonic mostly came out at 0.4 to 0.9 times their measured conductivities, but CuI at 4 times. The force constants were fitted to the forces in 68 randomly displaced supercells, with Born charges found by perturbation theory with PBEsol+U, on the crystal as relaxed in that, with a U of 3.5 eV on Fe.", "By direction, the solution came to 1.59 W/(m K) in the plane of a and b, and 1.45 along c.", "The forces are those of the antiferromagnetic state that was calculated, at 0 K. Its spins then have less symmetry than the crystal, so the fit averages the force constants over their domains, and misses the harmonic forces by 1.3%. Heat that the spins carry is left out, and so is their scattering of phonons. That scattering would lower the lattice's part, above all where the spins are disordered. In our test at 300 K, MnF₂, MnO and MnTe, and NiO and Fe₂O₃ with a U, came out at 0.7 to 1.4 times their measured conductivities, but Cr₂O₃ at 3.4 times.", "The heat capacity is 1.43 MJ/(m³ K). In displacements as large as classical thermal motion's, the cubic forces are 33% of the harmonic ones. The strongest bonds set that figure, which says little of a loosely held atom. Over all the modes, most of which carry little heat, the phonons' widths are on average 3.6% of their frequencies, and would be 1.2% without four-phonon scattering. Four-phonon collisions make 38% of the scattering of those that carry the heat.", "Half of the heat is carried by phonons below 26 cm⁻¹, and nine tenths below 80, in a spectrum that reaches 221 and whose widest gap runs from 147 to 188. Half is carried by free paths of over 34 nm, in modes that hold 0.79% of the heat capacity. Half is carried by phonons that are faster than 1.7 km/s, and half by those that live longer than 20 ps. These medians follow whichever modes still carry the heat, so more scattering can raise them.", "By frequency, in steps of 20 cm⁻¹ from zero, the shares of the heat are 37, 34, 11, 7, 5 and 3%, with 2% above 120. By branch, counted from the lowest at each wavevector, the first 6 carry 26, 27, 19, 2, 4 and 2%, and the other 18 together 19%.", "These are the 8 modes with the largest shares of the heat on this mesh of 1,210 wavevectors, each with its number of equivalent wavevectors, its frequency, speed and lifetime, and their joint share: branch 3 at q = (1/11, 0, 0), ×4, 16 cm⁻¹, 3.3 km/s, 57 ps, 4.4%; branch 2 at q = (1/11, 0, 0), ×4, 10 cm⁻¹, 1.9 km/s, 150 ps, 3.8%; branch 1 at q = (1/11, 0, 0), ×4, 8 cm⁻¹, 1.9 km/s, 140 ps, 3.5%; branch 3 at q = (0, 0, 1/5), ×2, 18 cm⁻¹, 3.3 km/s, 70 ps, 3.1%; branch 3 at q = (1/11, 0, 1/5), ×8, 26 cm⁻¹, 3.3 km/s, 21 ps, 3.1%; branch 3 at q = (1/11, 1/11, 0), ×4, 25 cm⁻¹, 3.4 km/s, 36 ps, 2.7%; branch 2 at q = (1/11, 0, 1/5), ×8, 15 cm⁻¹, 1.9 km/s, 55 ps, 2.7%; branch 2 at q = (1/11, 1/11, 1/5), ×8, 13 cm⁻¹, 1.4 km/s, 76 ps, 1.8%. The modes nearest Γ also stand for the longer waves that the mesh misses, so their shares, and those of the lowest frequencies, depend on the mesh. The four-phonon rates are sampled at random, so the lifetime and share of a mode that is scattered mostly that way can be far off.", "It would be 80% higher without four-phonon scattering, the same with one isotope of each element, and 1% lower by relaxation times, which treat every collision as resisting the flow. The rise without four-phonon scattering is more than those collisions' share suggests, partly since it rests on modes with little other scattering, which are sampled coarsely. Tunnelling between modes gives 7% of it, or 0.10 W/(m K), which is left out of the shares of the heat above. Our own correction for the longest sound waves, which phono3py's mesh samples poorly, gives 12% of the conductivity. In grains of 100 nm, whose walls scatter every phonon, it is 1.07 W/(m K), or 69% as much. Of the heat in those grains, tunnelling aside, half is carried below 32 cm⁻¹ and nine tenths below 92, and the lowest three branches carry 61%. With the bulk crystal's tunnelling, the conductivity within such a grain is 1.10 W/(m K) along a, 1.10 along b and 1.02 along c. Tunnelling isn't calculated again for the mean values without four-phonon scattering, with one isotope of each element and in grains, but is held at 0.10 W/(m K).", "By the fitted force constants, the lowest optical mode at Γ is 42 cm⁻¹, moving the atoms mostly perpendicular to c, with 51% of its kinetic energy on Te, 33% on Ag and 15% on Fe; and the lowest mode of the waves that double the cell, at q = (1/2, 1/2, 0), is 31 cm⁻¹, moving the atoms mostly perpendicular to c, with 50% of its kinetic energy on Te and 41% on Ag. Under 40 cm⁻¹ the fit can be off by tens of cm⁻¹, and can hide a weak instability.", "A separate calculation of its harmonic spectrum, by frozen waves, found no imaginary mode at its own wavevectors."]}, "run_times": {"this_property": ["Drawing of randomly displaced supercells: 2 s on 4 vCPUs (AMD EPYC).", "r²SCAN+rVV10 single point, 72 runs (spin-polarised): from 79 s (48 atoms, 12 k-points) to 11 min (64 atoms, 16 k-points) on 16 vCPUs (AMD EPYC), summing to 5.7 h.", "PBEsol+U single point, 5 runs (spin-polarised): from 15 s (16 atoms, 16 k-points, light settings) to 56 s (8 atoms, 180 k-points) on 4 vCPUs (AMD EPYC), summing to 2.8 min.", "PBEsol+U single point (16 atoms, 90 k-points, spin-polarised): 48 s on 16 vCPUs (AMD EPYC).", "PBEsol+U search for the lowest filling of the orbitals, 2 runs (16 atoms, 8 k-points, spin-polarised, light settings): 35 to 72 s each on 4 vCPUs (AMD EPYC).", "PBEsol+U relaxation (16 atoms, 3×3×3 k-mesh, spin-polarised, 5 steps): 32 s on 16 vCPUs (AMD EPYC).", "PBEsol+U single point with band energies (8 atoms, 180 k-points, bands at 109 k-points, spin-polarised): 35 s on 16 vCPUs (AMD EPYC).", "PBEsol+U single point with band energies, 4 runs (8 atoms, 180 k-points, spin-polarised): from 49 s (bands at 25 k-points) to 62 s (bands at 30 k-points) on 4 vCPUs (AMD EPYC), summing to 3.6 min.", "PBEsol+U DFPT permittivity and Born charges with their ground state (8 atoms, 96 k-points, 192-point k-mesh for the field's response in a reduced basis, spin-polarised): 4.8 min on 16 vCPUs (AMD EPYC).", "PBEsol+U DFPT permittivity and Born charges with their ground state (8 atoms, 400 k-points, 960-point k-mesh for the field's response in a reduced basis, spin-polarised): 10 min on 32 vCPUs (Intel Xeon).", "phono3py and FourPhonon, phonon Boltzmann transport with three-phonon scattering and randomly sampled four-phonon processes, after a fit of force constants to given forces (8 atoms, 1,210 three-phonon q-points): 3.3 min on 16 vCPUs (AMD EPYC).", "Together these used 100 vCPU-hours."]}}